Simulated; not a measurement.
{"formula": "W5Mn", "space_group": "Cmmm", "property": "magnetocrystalline anisotropy and orbital moments", "method": {"name": "r²SCAN with spin–orbit coupling, in the projected form, by second variation, summed by tetrahedra", "program": "dft", "known_error": "On 20 ferromagnetic metals in our tests, given their measured structures and orders, it had the measured easy direction for 16 and the anisotropy constant within a factor of two for 10, but another order can reverse its sign. r²SCAN has no unique form for spins that can tilt. On 60 random magnets with small cells, in the DFT code but with smearing, older PAW data and coarser k-meshes, the spin–orbit part in its multicollinear form, which we trust less, differed from the projected form's by a median of 21%, and had the other sign for 6. In the projected form, second variation came within 10% of self-consistent runs for 56 of the 58 of those that had both."}, "notes": ["The anisotropy field is 2K/M, the magnetic hardness is √(K/μ₀M²), and the bound on the energy product is for a coercivity as large as that field.", "With so heavy an element, second variation can be a third off a self-consistent result.", "The anisotropy is for 0 K, and includes the dipolar energy. We haven't tested the orbital moments against measurements.", "An element's sites are numbered as they come in the structure.", "The remaining notes are on the crystal's structure and ground state.", "r²SCAN can give a metal moments that are too large, or that the real one lacks, and can choose the wrong order."], "values": {"anisotropy_constant_MJ_per_m3": 5.37, "anisotropy_energy_meV_per_magnetic_atom": 3.1, "easy_axis": "a", "hard_axis": "c", "direction_is_clear_of_the_k_point_error": true, "anisotropy_field_T": 49, "magnetic_hardness_parameter": 9.45, "bound_on_the_energy_product_kJ_per_m3": 15, "spin_magnetisation_T": 0.27, "orbital_moments_μB": {"spins along a": {"W1": -0.002, "W2": 0.021, "W3": -0.008, "Mn": 0.1}, "spins along b": {"W1": 0.013, "W2": -0.009, "W3": 0.0, "Mn": 0.08}}}, "structure": {"cell": {"a": 4.422, "b": 13.242, "c": 3.157}, "sites": [["W", "2a", 0, 0, 0], ["W", "4i", 0, 0.3346, 0], ["W", "4j", 0, 0.1645, 0.5], ["Mn", "2c", 0.5, 0, 0.5]], "relaxed_in": "r²SCAN", "starting_structure": "a calculated one from the Alexandria database"}, "ground_state": {"method": "r²SCAN", "program": "dft", "energy_above_hull_meV_per_atom": 106, "magnetic_order": "ferromagnetic"}, "notes_on_the_results": {"notes": ["Spin–orbit coupling is added to the collinear state by second variation. In r²SCAN the spin moments within atomic spheres are W1 −0.25, W2 −0.19, W3 0.08, Mn 2.89 μB.", "The easiest direction is a. Spins along b cost 3.10 meV per magnetic atom more, and along c, the hardest, 7.93. The barrier between the first two is K = 5.37 MJ/m³, to within about 0.24 from the k-points and how they are summed.", "In meV per magnetic atom, the energy along b less that along a is made of +2.81 from spin–orbit coupling in second variation with smearing, +0.28 from removing the smearing and +0.01 from the dipolar fields between the atoms (without a sample's shape). Half the change in each element's spin–orbit energy is W +2.91, Mn +0.07. That splits what two elements cause together equally between them, and would add up to the first part if second order were exact.", "Orbital moments are means over a site's atoms, projected on orthogonalised (Löwdin) atomic orbitals, in second variation, and positive where parallel to the atom's spin.", "The dipolar part is summed over the spin density of the run without spin–orbit coupling. It leaves out each atom's field on itself, taking an atom to be all the points that lie nearest to it.", "In its projected form, r²SCAN sees the spin density only along the direction that is being tested, so a tilt of the spins away from that direction has no exchange field.", "The finest k-mesh has 12,960 points. The directions' energies are summed on it by tetrahedra, which have no smearing but converge more slowly with the k-mesh. The density, the spin and orbital moments and the elements' shares have a Gaussian smearing of 0.1 eV. The PAW data and the cutoff, of 528 eV, are the defaults of the DFT code."]}, "run_times": {"this_property": ["r²SCAN single point (6 atoms, 480 k-points, spin-polarised): 33 s on 4 vCPUs (Intel Xeon).", "NumPy and SciPy, dipolar sum over the spin density: 6 s on 4 vCPUs (Intel Xeon).", "r²SCAN single point with force-theorem magnetic anisotropy, continued from the converged state, 2 runs (6 atoms, 480 k-points, spin-polarised): 4.7 min (3,840-point k-mesh for the non-self-consistent bands) and 12 min (12,960-point k-mesh for the non-self-consistent bands) on 4 vCPUs (Intel Xeon).", "Together these used 68 vCPU-minutes."]}}